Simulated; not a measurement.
{"formula": "MgSeO3", "space_group": "Pnma", "property": "point defect", "of": {"defect": "N on O's site", "site": ["O", "4c", 0.0691, 0.25, 0.8208]}, "method": {"name": "r²SCAN supercell at one k-point, searched from several starting structures in PBEsol, corrected for its size, and set against HSE06's band edges", "program": "VASP 6.6.1, with our DFT code for the band edges and the permittivity, and pydefect 0.10.1 for the correction", "known_error": "Twenty-four acceptors' levels were 0.26 eV from measured ones on average, and mostly too deep; formation energies were 0.5 eV off for Schottky and Frenkel pairs, nearly all in halides, and a like calculation of neutral oxygen vacancies was 0.8 eV off."}, "notes": ["N₂ and O₂ are taken as no richer than at 1000 K and 1 bar, and all else is at 0 K.", "The remaining notes are on the crystal's structure and ground state.", "A real form can lie above another if it is made at high pressure or temperature. DFT can also misrank two forms, as r²SCAN puts rutile above anatase, and hcp Co above bcc.", "The gap in r²SCAN is typically 20 to 30% too narrow, by our tests."], "caution": "Some of these results are doubtful; see the notes after them.", "structure": {"cell": {"a": 5.933, "b": 7.663, "c": 5.004}, "sites": [["Mg", "4a", 0, 0, 0], ["Se", "4c", 0.0224, 0.25, 0.4819], ["O", "4c", 0.0691, 0.25, 0.8208], ["O", "8d", 0.1825, 0.0787, 0.3619]], "relaxed_in": "r²SCAN", "starting_structure": "a calculated one from the Materials Project"}, "values": {"host_band_gap_eV": 5.61, "stable_charges": [1, 0, -1], "transition_levels": [{"charges": "+1/0", "above_valence_band_eV": 0.5, "below_conduction_band_eV": 5.11}, {"charges": "0/-1", "above_valence_band_eV": 2.21, "below_conduction_band_eV": 3.4}], "formation_energy_with_fermi_level_at_valence_band_top_eV": {"+1": 3.36, "0": 3.87, "-1": 6.08}, "formation_energy_with_fermi_level_in_mid_gap_eV": 3.27, "growth_for_these_energies": {"favours_the_defect": "most", "chemical_potentials_from_elements_at_0_K_eV": {"N": -1.03, "O": -1.41}, "in_equilibrium_with": ["N₂ gas at 1000 K and 1 bar", "elemental Se", "solid MgO from the Materials Project"]}, "unpaired_electrons": {"+1": 0, "0": 1, "-1": 0}, "capture_of_a_carrier": {"charge_before": 0, "captures": "electron", "zero_phonon_line_eV": 3.4, "relaxation_energy_eV": 0.83, "mean_phonon_energy_meV": 70, "huang_rhys_factor": 11.9, "classical_barrier_to_nonradiative_capture_eV": 1.99, "emission_peak_if_radiative_eV": 2.57, "emission_width_at_300_K_eV": 0.61}}, "ground_state": {"method": "r²SCAN", "program": "our DFT code", "energy_above_hull_meV_per_atom": 37, "magnetic_order": "none"}, "notes_on_the_results": {"notes": ["Charges from +1 to −1 were calculated, in a supercell of 80 atoms whose images lie 10.0 Å apart. There, at one mean-value k-point, away from Γ, VASP relaxed ten defect structures with PBEsol, and then, with r²SCAN, the best at each charge that the defect held. A relaxation stops, often at its first step in the second functional, once it is predicted to gain under 4 meV more in the first or 8 meV in the second, and that gain is counted. One that runs out of steps may have up to 50 meV left. The size correction (after Kumagai and Oba) uses a static permittivity of 7.2 to 10.6 by axis. Of two sites it is on the one that is lowest at a charge of −1, by 0.01 eV in PBEsol. Its other charges were started only there, and on another site its levels may differ.", "Aligned by the mean electrostatic potential, HSE06's valence-band top lies 0.59 eV below r²SCAN's, and its conduction-band bottom 0.39 eV above r²SCAN's, whose gap is 4.63 eV with the supercell's settings. Unless it is said below, a deep level stays put while those edges move, so its depth changes by that edge's shift.", "At a charge of −1, it has 1 Se at 1.68 Å and 2 Mg at 2.10 Å, where O had 1 Se at 1.72 Å and 2 Mg at 2.15 Å. At a charge of 0, with one unpaired electron and 68% of the atoms' spin on one N, it has 1 Se at 1.74 Å and 2 Mg at 2.18 Å, where O had 1 Se at 1.72 Å and 2 Mg at 2.15 Å. At a charge of +1, it has 2 Se at 1.84 to 2.00 Å and 2 Mg at 2.31 Å, where O had 1 Se at 1.72 Å and 2 Mg at 2.15 Å, and lies 0.6 Å off the site.", "At a charge of 0 the defect can capture an electron from the conduction-band bottom, which frees 3.40 eV. The atoms then move, by 1.5 amu^½ Å in mass-weighted distance, and give 0.83 eV to phonons, so the emission peaks at 2.57 eV. Of that relaxation, 0.36 eV is the correction for the cell's size, mostly for the ions' polarisation beyond it. The motion and its forces are only those within the cell. By the forces that set off that motion, the phonons' mean energy is 70 meV, and so the Huang–Rhys factor is 12. That makes the band 0.57 eV wide at half its height in the cold, and 0.61 eV at 300 K. The two states' parabolas cross 2.0 eV up, which is the classical barrier to capture without light. Any error in HSE06's gap passes into these energies. Stiff modes rule the phonons' mean energy, so the Huang–Rhys factor is a lower bound. The electron is taken from its band's edge, though by this method it first traps itself in this crystal, by 1.50 eV, which would lower the zero-phonon line by as much. In our tests in GaN, this method's emission peaks were 0.15 to 0.9 eV too low.", "The level (+1/0) lies inside r²SCAN's own valence band, and would leave the gap if it moved with that edge to HSE06's. By this method, the last hole at a charge of +1 is bound hardly more deeply, if at all, than one that traps itself in the perfect crystal, which gains 0.47 eV with its self-interaction avoided. So it may belong or pass to the host, and that charge may not be stable. Only the nearest neighbours are listed, so longer bonds may be left out. HSE06 often makes so wide a gap too narrow, by a few tenths of an eV or, in the widest, by over 2 eV, so levels may lie further from one edge or both than is given, and one just inside the true gap may be missed. The edges' error also passes into the formation energies of charged states, and of those with a shallow or localised carrier.", "The remaining notes are on the crystal's structure and ground state.", "The crystal lies 37 meV per atom above another structure of this formula, one built by analogy with a form of NiSeO₃, in space group C2/c."]}, "run_times": {"this_property": ["Our DFT code, r²SCAN single point (20 atoms, 54 k-points): 10 s on 4 vCPUs (AMD EPYC).", "Our DFT code, HSE06 single point with band energies (20 atoms, 24 k-points, bands at 2 k-points): 53 s on 16 vCPUs (AMD EPYC).", "Our DFT code, r²SCAN single point with band energies (20 atoms, 96 k-points, bands at 4 k-points): 14 s on 4 vCPUs (AMD EPYC).", "Our DFT code, r²SCAN DFPT Γ-point phonons, permittivity and Born charges with their ground state (20 atoms, 54 k-points, further k-points of its own for the field's response): 34 s on 16 vCPUs (AMD EPYC).", "pydefect, finite-size charge corrections, 11 runs: 2 s each on 4 vCPUs (AMD EPYC), summing to 22 s.", "Its runs, timed or not, include those on the perfect crystal, and any on an element, but not those behind its hull of competing phases."]}}